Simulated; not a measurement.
{"formula": "Hf2MnFeIr2Al2", "space_group": "P-4m2", "property": "a calculation that gave no result", "of": {"calculation": "small strains"}, "method": {"name": "small strains, for the crystal as relaxed in r²SCAN", "program": "The DFT code for the ground state"}, "notes": ["The remaining notes are on the crystal's structure and ground state.", "r²SCAN puts the magnetic metals Cr, Fe and Co too low in energy beside many of their compounds, so one that has been made can seem unstable, most of all where that element is among its competing phases.", "r²SCAN can give a metal moments that are too large, or that the real one lacks, and can choose the wrong order."], "caution": "The crystal's structure or ground state is in some doubt; see the notes after the results.", "structure": {"cell": {"a": 4.393, "c": 6.364}, "sites": [["Hf", "2g", 0, 0.5, 0.2596], ["Mn", "1a", 0, 0, 0], ["Fe", "1c", 0.5, 0.5, 0.5], ["Ir", "1b", 0.5, 0.5, 0], ["Ir", "1d", 0, 0, 0.5], ["Al", "2g", 0, 0.5, 0.7404]], "relaxed_in": "r²SCAN", "starting_structure": "a calculated one from the Open Quantum Materials Database"}, "ground_state": {"method": "r²SCAN", "program": "dft", "energy_above_hull_meV_per_atom": 60, "magnetic_order": "ferrimagnetic", "kind_of_order_is_decided_in_this_method": false}, "notes_on_the_results": {"notes": ["A strained cell's electrons did not reach self-consistency.", "The remaining notes are on the crystal's structure and ground state.", "The magnetic order is undecided, since the lowest states are too close to rank with confidence."]}, "run_times": {"this_calculation": ["r²SCAN relaxation in a fixed cell for the elastic constants, 4 runs (8 atoms, 2,816 k-points, spin-polarised): from 52 s (3 steps) to 3.6 min (6 steps) on 16 vCPUs (Intel Xeon), summing to 9.7 min.", "r²SCAN relaxation in a fixed cell for the elastic constants (8 atoms, 2,816 k-points, spin-polarised, 3 steps): 6.7 min on 16 vCPUs (AMD EPYC).", "r²SCAN relaxation in a fixed cell for the elastic constants, with its SCF unconverged, 4 runs (8 atoms, 2,816 k-points, spin-polarised, 1 step): 36 to 75 min each on 16 vCPUs (Intel Xeon), summing to 3.8 h.", "Together these used 65 vCPU-hours."]}}